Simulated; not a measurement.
{"formula": "Hf4FeGa3", "space_group": "Pmm2", "property": "Bader charges", "method": {"name": "r²SCAN, with Bader's analysis of the density", "program": "our DFT code", "known_error": "In our tests on over 100 crystals, our DFT code's and VASP's mean charges of an element differed by 0.01 e in the median, and by about 0.3 e at most, in perchlorates, where our DFT code's match a calculation with all the electrons."}, "notes": ["Sites are numbered by element in the order of the structure's list, and are given only where an element's atoms differ by 0.05 e or more.", "A Bader charge is not an oxidation state: in a salt it's usually smaller, and in an alloy it also counts how the atoms share the space.", "Our own script averages the atoms' charges, and gives any maximum of the density on a bond between two like atoms of a non-metal or metalloid to those atoms.", "Electrons between the atoms, as in an electride, count as an atom's unless the density has a maximum there.", "The values leave out spin–orbit coupling.", "The remaining notes are on the crystal's structure and ground state.", "r²SCAN puts the magnetic metals Cr, Fe and Co too low in energy beside many of their compounds, so one that has been made can seem unstable, most of all where that element is among its competing phases.", "r²SCAN can give a metal moments that are too large, or that the real one lacks, and can choose the wrong order."], "values": {"mean_charges_e": {"Hf": 1.35, "Fe": -1.32, "Ga": -1.35}, "charges_of_unlike_sites_e": {"Ga1": -1.46, "Ga2": -1.29, "Ga3": -1.31}, "mean_basin_volumes_Å3": {"Hf": 15.9, "Fe": 19.1, "Ga": 20.5}}, "structure": {"cell": {"a": 3.724, "b": 3.843, "c": 10.087}, "sites": [["Hf", "1a", 0, 0, 0], ["Hf", "1b", 0, 0.5, 0.3047], ["Hf", "1c", 0.5, 0, 0.5145], ["Hf", "1d", 0.5, 0.5, 0.7963], ["Fe", "1a", 0, 0, 0.7405], ["Ga", "1b", 0, 0.5, 0.579], ["Ga", "1c", 0.5, 0, 0.2351], ["Ga", "1d", 0.5, 0.5, 0.0778]], "relaxed_in": "r²SCAN", "starting_structure": "a calculated one from the Alexandria database"}, "ground_state": {"method": "r²SCAN", "program": "our DFT code", "energy_above_hull_meV_per_atom": 92, "magnetic_order": "antiferromagnetic"}, "run_times": {"this_property": ["Our DFT code, r²SCAN single point with Bader charges (16 atoms, 300 k-points, spin-polarised): 5.3 min on 16 vCPUs (Intel Xeon)."]}}